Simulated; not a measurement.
{"property": "binding energies and charge levels of a defect pair", "host": "zinc-blende GaP", "formula": "GaP", "space_group": "F-43m", "defect": "O on a site of P next to O on a site of P", "symbol": "O_P–O_P", "method": "The defects' values and the gaps are calculated by DFT, and not measured. The main ones are the hybrid HSE06's, with r²SCAN's beside them where those were obtained. The program is the DFT code, a plane-wave PAW code, at 420 eV, with one mean-value k-point in each supercell. In every functional the cell is held at r²SCAN's lattice, and the host's sites and the distances between them are r²SCAN's. At each charge r²SCAN relaxed many starts in the small cell (sites, bonds made or broken, spins and random moves), and the best of those in the main cell. HSE06 then relaxed the best few at the charges that might be stable, with further starts where a carrier might settle on one atom. In the main cell the lowest states' energies add r²SCAN's change from that k-point to a 2×2×2 mesh. Charged cells have Kumagai and Oba's correction (Phys. Rev. B 89, 195205), by our own code, with the static permittivity. Band edges are the perfect crystal's in the same functional, a hybrid's from a coarse mesh plus r²SCAN's change to a fine one, and they aren't shifted to the measured gap. As a check of the size, r²SCAN's lowest structures were relaxed again in the large cell. There is no spin–orbit coupling, dispersion term or vibrational energy. Each run's spin is collinear and fixed. Open shells with no net spin were tried only on dangling bonds in a covalent crystal, or where some moments had turned over by themselves. Holes on separate anions were mostly tried only with parallel spins, so their net spin is undecided.", "known_error": "Against 60 measured levels of pairs, most of them in Si and none a deep one in an oxide, this method's HSE06 missed by 0.09 eV on average and by at most 0.42, so close levels or spins may be in the wrong order, and 14 of the 60 came out metastable or at or beyond a band's edge. Against 18 measured binding energies HSE06 missed by 0.21 eV on average and by at most 0.74, nearly always binding too strongly. Other functionals' values weren't checked against measurements. Levels in wide-gap oxides and nitrides are probably less sure, since they move with the share of exact exchange. The large cell moved about 95% of r²SCAN's levels and bindings by 0.09 eV or less, though it tends to move a layered host's further. Searching 61 defects again, with three times the random moves, found a lower state in HSE06 for 5 of them, by 0.2 to 0.5 eV, and at 7 of 183 stable charges.", "definitions": "The two parts are nearest neighbours of their kinds of site, and an interstitial lies beside its partner or on an atom beside it. A binding energy is the separate parts' energy less the pair's, so it's positive where they attract. At a fixed charge the parts share it in the cheapest way that their counted states allow, which may leave a hole (h⁺) or an electron (e⁻) to the crystal. At a given Fermi level each has its own stable charge, and electrons come and go at that level. A neutral defect is the lowest of its neutral state and its charged ones with their carriers given to the crystal, at the band's edge or self-trapped. Each charge has the lowest sites, shape and spin that were found for it, so a level may join states on unlike sites. Levels are thermodynamic. Stable charges, structures and unlabelled values are HSE06's. A level at or just beyond an edge is of a localised state, and may lie inside the real gap, above all where HSE06's is too narrow. Another functional's values are for the same charges, from its own valence band, and may lie outside its own gap. They're left out where no such state was obtained in it, or its lowest isn't counted. A state isn't counted if a carrier has over 30% of its weight spread on the far half of the atoms, so shallow, hydrogen-like levels are missing, and such a donor or acceptor shows as charged across the gap. Nor is one in which the host breaks down at an extreme charge, by joining its anions with more holes than the parts bring or by further atoms leaving their sites, though most that have a milder charge's shape do count, as do most pairs with v_O at +2. Such states weren't searched in full. A state's energy is its cell's less the perfect cell's, with its electrons exchanged at the valence band's top and no reservoir for its atoms. Its nearest atoms are in Å from its middle. An atom's moment is the spin in its share of the cell, which can be a neighbour's dangling bond's. A small v is a vacancy.", "notes_with_values_in_HSE06_unless_they_name_another_method": ["Some of these results are doubtful; see the notes after them."], "band_gap_eV": {"HSE06": 2.24, "r2SCAN": 1.84}, "binding_energies": {"at_fixed_charge": [{"reaction": "O_P(+1) + O_P(+1) → O_P–O_P(+2)", "binding_eV": {"HSE06": 0.0, "r2SCAN": -0.01, "r2SCAN_in_the_large_cell": -0.01}}, {"reaction": "O_P(0) + O_P(0) → O_P–O_P(0)", "binding_eV": {"HSE06": 1.52, "r2SCAN": 1.41, "r2SCAN_in_the_large_cell": 1.42}}, {"reaction": "O_P(-1) + O_P(-1) → O_P–O_P(-2)", "binding_eV": {"HSE06": 0.26, "r2SCAN": 0.24, "r2SCAN_in_the_large_cell": 0.24}}], "by_fermi_level_in_HSE06": [{"fermi_level": "the valence band's top", "reaction": "O_P(+1) + O_P(+1) → O_P–O_P(+2)", "binding_eV": {"HSE06": 0.0}}, {"fermi_level": "mid-gap", "reaction": "O_P(+1) + O_P(+1) + 2 e⁻ → O_P–O_P(0)", "binding_eV": {"HSE06": 0.99}}, {"fermi_level": "the conduction band's bottom", "reaction": "O_P(-1) + O_P(-1) → O_P–O_P(-2)", "binding_eV": {"HSE06": 0.26}}], "between_neutral_defects_in_HSE06": {"binding_eV": {"HSE06": 1.52}, "with_their_carriers_in_the_crystal": []}, "further_apart_in_r2SCAN": {"charge": 2, "about": "Some pairings beyond nearest neighbours, on the nearest pair's kinds of site, each relaxed once at its spin, with no search. A negative energy means that it's bound more strongly.", "pairings": [{"sites_apart_Å": 5.45, "energy_above_the_nearest_pair_eV": {"r2SCAN": 0.29}}]}}, "stable_charges_in_HSE06": [2, 0, -2], "charge_transition_levels": [{"transition": "(+2/0)", "above_valence_band_eV": {"HSE06": 0.62, "r2SCAN": 0.34, "r2SCAN_in_the_large_cell": 0.33}, "below_conduction_band_in_HSE06_eV": 1.61}, {"transition": "(0/-2)", "above_valence_band_eV": {"HSE06": 2.11, "r2SCAN": 1.79, "r2SCAN_in_the_large_cell": 1.79}, "below_conduction_band_in_HSE06_eV": 0.13}], "levels_of_metastable_charges_between": [{"transition": "(+2/+1)", "above_valence_band_eV": {"HSE06": 0.89, "r2SCAN": 0.58}, "below_conduction_band_in_HSE06_eV": 1.35}, {"transition": "(+1/0)", "above_valence_band_eV": {"HSE06": 0.36, "r2SCAN": 0.1}, "below_conduction_band_in_HSE06_eV": 1.88}, {"transition": "(0/-1)", "above_valence_band_eV": {"HSE06": 2.22, "r2SCAN": 1.83}, "below_conduction_band_in_HSE06_eV": 0.02}, {"transition": "(-1/-2)", "above_valence_band_eV": {"HSE06": 1.99, "r2SCAN": 1.74}, "below_conduction_band_in_HSE06_eV": 0.24}], "parts_alone": {"O_P": {"stable_charges_in_HSE06": [1, 0, -1], "charge_transition_levels": [{"transition": "(+1/0)", "above_valence_band_eV": {"HSE06": 1.38, "r2SCAN": 1.05, "r2SCAN_in_the_large_cell": 1.05}, "below_conduction_band_in_HSE06_eV": 0.85}, {"transition": "(0/-1)", "above_valence_band_eV": {"HSE06": 1.48, "r2SCAN": 1.21, "r2SCAN_in_the_large_cell": 1.2}, "below_conduction_band_in_HSE06_eV": 0.76}]}}, "states": [{"method": "HSE06, with r²SCAN's change to the finer mesh in its energy", "charge": 2, "stable_for_fermi_levels_eV": [0.0, 0.62], "net_spin_μB": 0, "structure": "One O lies 0.49 Å from a 4-fold site of P, with 3 Ga at 1.97 to 2.02 Å. One O lies 0.49 Å from a 4-fold site of P, with 3 Ga at 1.97 to 2.02 Å. Those two atoms are 3.06 Å apart.", "energy_eV": {"HSE06": 380.261}, "of_which_Kumagai_Oba_correction_eV": 0.27, "nearest_atoms": ["O 0.00 1.08 -1.08", "O 0.00 -1.08 1.08", "Ga 1.24 0.00 0.00", "Ga -1.01 0.10 -2.53", "Ga -1.01 -0.10 2.52", "Ga -1.01 -2.53 0.10", "Ga -1.01 2.53 -0.10", "Ga 1.89 -2.98 2.98", "Ga 1.89 2.99 -2.99"], "next_state_found": {"method": "HSE06, with r²SCAN's change to the finer mesh in its energy", "higher_by_eV": {"HSE06": 0.16}, "net_spin_μB": 0, "structure": "One O lies 0.39 Å from a 4-fold site of P, with 3 Ga at 1.88 to 2.07 Å. One O lies 0.41 Å from a 4-fold site of P, with 3 Ga at 2.00 to 2.01 Å. Those two atoms are 3.86 Å apart."}}, {"method": "HSE06, with r²SCAN's change to the finer mesh in its energy", "charge": 1, "stable_for_fermi_levels_eV": null, "net_spin_μB": 1, "structure": "One O lies 0.53 Å from a 4-fold site of P, with 3 Ga at 1.93 to 1.99 Å. One Ga lies between the sites, with 1 O at 1.93 Å, 2 P at 2.40 Å and 1 Ga at 2.90 Å. One O lies 0.51 Å from a 4-fold site of P, with 3 Ga at 1.98 to 1.99 Å. A 4-fold site of Ga is empty, 2.38 Å from the O, 1.04 Å from the Ga and 2.87 Å from the O. Its largest moments, in μB, are 0.24 on Ga, 0.22 on Ga and 0.10 on O.", "energy_eV": {"HSE06": 381.153}, "of_which_Kumagai_Oba_correction_eV": 0.042}, {"method": "HSE06, with r²SCAN's change to the finer mesh in its energy", "charge": 0, "stable_for_fermi_levels_eV": [0.62, 2.11], "net_spin_μB": 0, "structure": "One O lies 0.77 Å from a 4-fold site of P, with 3 Ga at 1.94 to 1.97 Å. One Ga lies between the sites, with 1 O at 1.97 Å, 2 P at 2.48 Å and 1 Ga at 2.50 Å. One O lies 0.54 Å from a 4-fold site of P, with 3 Ga at 1.98 Å. A 4-fold site of Ga is empty, 2.42 Å from the O, 1.27 Å from the Ga and 2.90 Å from the O.", "energy_eV": {"HSE06": 381.508}, "of_which_Kumagai_Oba_correction_eV": 0, "nearest_atoms": ["O -0.95 1.05 -0.95", "Ga -0.84 -0.91 -0.84", "O 1.73 0.77 1.73", "Ga 0.00 1.85 -2.43", "Ga -2.44 1.85 0.00", "Ga 0.31 1.74 2.71", "Ga 2.70 -0.66 2.70", "Ga 2.72 1.74 0.31", "P 1.25 -2.15 -1.32", "P -1.32 -2.15 1.25", "Ga -2.60 -1.17 -2.59", "P -1.16 3.16 1.46", "P 1.47 3.16 -1.16"], "next_state_found": {"method": "HSE06", "higher_by_eV": {"HSE06": 0.39}, "net_spin_μB": 0, "structure": "One O lies 0.57 Å from a 4-fold site of P, with 3 Ga at 1.98 to 2.01 Å. One O lies 0.57 Å from a 4-fold site of P, with 3 Ga at 1.98 to 2.01 Å. Those two atoms are 4.88 Å apart."}}, {"method": "HSE06, with r²SCAN's change to the finer mesh in its energy", "charge": -1, "stable_for_fermi_levels_eV": null, "net_spin_μB": 1, "structure": "One O lies 0.78 Å from a 4-fold site of P, with 3 Ga at 1.94 to 1.97 Å. One Ga lies between the sites, with 1 O at 1.97 Å, 2 P at 2.47 Å and 1 Ga at 2.50 Å. One O lies 0.49 Å from a 4-fold site of P, with 3 Ga at 1.96 to 1.98 Å. A 4-fold site of Ga is empty, 2.43 Å from the O, 1.24 Å from the Ga and 2.85 Å from the O. Its largest moments, in μB, are 0.11 on Ga and 0.10 on Ga.", "energy_eV": {"HSE06": 383.726}, "of_which_Kumagai_Oba_correction_eV": 0.153}, {"method": "HSE06, with r²SCAN's change to the finer mesh in its energy", "charge": -2, "stable_for_fermi_levels_eV": [2.11, 2.24], "net_spin_μB": 0, "structure": "One O lies 0.59 Å from a 4-fold site of P, with 3 Ga at 1.93 to 1.98 Å. One O lies between the sites, with 3 Ga at 1.86 to 2.01 Å. A 4-fold site of P is empty, 4.38 Å from the O and 1.98 Å from the O. Those two atoms are 2.73 Å apart. Of the host's other atoms, these have drawn together: Ga–Ga from 3.85 to 2.71 Å and Ga–Ga from 3.85 to 2.60 Å.", "energy_eV": {"HSE06": 385.72}, "of_which_Kumagai_Oba_correction_eV": 0.52, "nearest_atoms": ["O -0.13 1.88 -1.38", "O 0.00 -0.59 -0.23", "Ga 1.60 -0.66 0.72", "Ga -1.18 -2.03 0.52", "Ga 1.26 2.77 -2.39", "Ga -1.16 2.75 0.04", "Ga -0.81 0.09 -1.88", "Ga -1.28 -0.33 2.63", "Ga 1.61 -2.39 2.66", "P -2.68 -1.20 -1.11", "P 2.97 -1.40 -1.07"], "next_state_found": {"method": "HSE06, with r²SCAN's change to the finer mesh in its energy", "higher_by_eV": {"HSE06": 0.07}, "net_spin_μB": 0, "structure": "One Ga lies between the sites, with 1 O at 2.02 Å, 3 P at 2.45 to 3.12 Å and 1 Ga at 2.60 Å. One O lies 0.92 Å from a 4-fold site of P, with 3 Ga at 1.89 to 2.01 Å. One O lies 0.69 Å from a 4-fold site of P, with 3 Ga at 1.91 to 2.02 Å. A 4-fold site of Ga is empty, 1.14 Å from the Ga, 4.71 Å from the O and 2.52 Å from the O. Of the host's other atoms, these have drawn together: Ga–Ga from 3.85 to 2.67 Å."}}, {"method": "HSE06, with r²SCAN's change to the finer mesh in its energy", "charge": -3, "stable_for_fermi_levels_eV": null, "net_spin_μB": 1, "structure": "One O lies 0.57 Å from a 4-fold site of P, with 3 Ga at 1.93 to 1.96 Å. One O lies between the sites, with 3 Ga at 1.85 to 1.99 Å. A 4-fold site of P is empty, 4.36 Å from the O and 1.95 Å from the O. Those two atoms are 2.75 Å apart. Of the host's other atoms, these have drawn together: Ga–Ga from 3.85 to 2.71 Å and Ga–Ga from 3.85 to 2.59 Å. No atom near it has a moment of 0.1 μB.", "energy_eV": {"HSE06": 388.437}, "of_which_Kumagai_Oba_correction_eV": 1.036}], "search": {"charges_tried": [-4, -3, -2, -1, 0, 1, 2, 3, 4], "r2SCAN_relaxations_in_the_small_cell": 484, "r2SCAN_relaxations_in_the_main_cell": 63, "HSE06_relaxations": 26}, "host_crystal": {"lattice": "relaxed in r²SCAN", "primitive_cell_Å": ["2.7255 -2.7255 0.0000", "-2.7255 0.0000 -2.7255", "2.7255 2.7255 0.0000"], "atoms_Å": ["Ga 0.0000 0.0000 0.0000", "P 1.3628 -1.3628 -1.3627"], "static_permittivity_in_r2SCAN_xx_yy_zz": [11.4, 11.4, 11.4], "supercells": {"small": {"atoms": 64, "nearest_image_Å": 10.9}, "main": {"atoms": 216, "nearest_image_Å": 16.4, "matrix": [[-3, -6, -3], [-3, 0, 3], [-3, 0, -3]], "k_point": [0.23, -0.23, -0.25]}, "large": {"atoms": 512, "nearest_image_Å": 21.8}}}, "notes_on_the_results": {"notes_with_values_in_HSE06_unless_they_name_another_method": ["O_P–O_P(0) has more of the host's atoms off their sites than at +2, so its further carriers may be held by the rearranged host as much as by the defect."]}, "run_times": ["search of many r²SCAN relaxations, four at a time, in the small cell, 11 runs (64 atoms): 777 to 1,504 s each on 16 vCPUs (AMD EPYC, Intel Xeon).", "r²SCAN relaxation, in the main cell, 65 runs: 4 to 14 s each on one H100.", "HSE06 band edges, in the primitive cell (2 atoms): 6 s on 32 vCPUs (AMD EPYC).", "r²SCAN band edges, in the primitive cell, 2 runs (2 atoms): 5 to 24 s each on 32 vCPUs (AMD EPYC).", "HSE06 relaxation, in the main cell, 27 runs: 10 to 62 s each on one H100.", "r²SCAN single point, in the main cell on 2×2×2 k-points, 42 runs: 7 to 13 s each on one H100.", "r²SCAN single point, in the main cell, 15 runs: 4 to 6 s each on one H100.", "r²SCAN relaxation, in the large cell, 4 runs: 11 to 17 s each on one H100."]}